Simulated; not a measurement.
{"formula": "In3AlSb4", "space_group": "P-43m", "property": "point defect", "of": {"defect": "Pr on In's site"}, "method": {"name": "HSE06 supercell at one k-point, with the atoms held where r²SCAN+rVV10 left them after a search in PBEsol, and corrected for its size, with the 4f electrons of Pr held in the core, as many as Pr³⁺ has", "program": "VASP 6.6.1, with our DFT code for the band gap and the permittivities, and pydefect 0.10.1 for the correction", "known_error": "This sort of defect wasn't checked systematically, but donors' levels deeper than 0.1 eV were 0.3 eV from measured ones on average, and anion vacancies' 0.5 eV; any level at which the 4f shell of Pr gains or loses an electron is missing, and so is any charge that needs one."}, "notes": ["Charges from +2 to −2 were calculated, in a supercell of 48 atoms whose images lie 11.1 Å apart. There, at one mean-value k-point, away from Γ, VASP relaxed 15 defect structures with PBEsol, and then, with r²SCAN+rVV10, the best at each charge that the defect held. A relaxation stops, often at its first step in the second functional, once it is predicted to gain under 4 meV more in the first or 8 meV in the second, and that gain is counted. One that runs out of steps may have up to 50 meV left. The size correction (after Kumagai and Oba) uses a static permittivity of 15.2.", "The 4f electrons of Pr are held in the core, so any band edge, level or trapping that they would bring is left out.", "An electron that might trap itself beside it wasn't sought. Only the nearest neighbours are listed, so longer bonds may be left out.", "The remaining notes are on the crystal's structure and ground state.", "Without spin–orbit coupling, a narrow gap in r²SCAN+rVV10 of a compound of Sb, Te, Hg or Tl can be too wide as well as too narrow.", "With spin–orbit coupling a gap in r²SCAN+rVV10 is usually too narrow, so it needn't be nearer the real one than the gap without."], "structure": {"cell": {"a": 6.427}, "sites": [["In", "3c", 0, 0.5, 0.5], ["Al", "1a", 0, 0, 0], ["Sb", "4e", 0.2415, 0.2415, 0.2415]], "relaxed_in": "r²SCAN+rVV10", "starting_structure": "an ordered model of a disordered alloy, made by putting other elements into a structure from the Materials Project or the Crystallography Open Database and relaxing it with the learned potential PET-OMat"}, "values": {"host_band_gap_eV": 0.84, "stable_charges": [0], "transition_levels": []}, "ground_state": {"method": "r²SCAN+rVV10", "program": "our DFT code", "energy_above_hull_meV_per_atom": 6, "magnetic_order": "none"}, "notes_on_the_results": {"notes": ["VASP then ran HSE06 on two of the defect's structures and on the perfect cell, with the atoms held. Those are the states that were stable in r²SCAN or might become so, and the hybrid hasn't tested any other charge. The valence-band top is the perfect cell's highest level, moved by r²SCAN's step from its k-point to the true top, and the gap of 0.8 eV is HSE06's by our DFT code. These values leave out spin–orbit coupling, which narrows the ground state's gap by 0.21 eV.", "The defect is neutral at every Fermi level, with no level found in the gap. No positive state was found to be stable in the gap (though the crossing (+1/0) lies only 0.40 eV inside the valence band). No negative state was found to be stable in the gap.", "Counting from the valence-band top, the study from r²SCAN+rVV10's energies, in the same gap, has no level in the gap.", "At a charge of 0, it has 4 Sb at 3.05 to 3.07 Å, where In had 4 Sb at 2.82 Å.", "The remaining notes are on the crystal's structure and ground state.", "Another structure of this formula, one built by analogy with a form of In₃GaSb₄, in space group I-42m, lies 5 meV per atom below the crystal."]}, "run_times": {"this_property": ["Our DFT code, r²SCAN single point, 2 runs (8 atoms): 11 s (32 k-points) and 18 s (128 k-points) on 4 vCPUs (Intel Xeon).", "Our DFT code, r²SCAN single point with band energies, 3 runs (8 atoms, 5×5×5 k-mesh): from 14 s (bands at 4 k-points) to 20 s (bands at 36 k-points) on 4 vCPUs (Intel Xeon), summing to 49 s.", "Our DFT code, HSE06 single point with band energies (8 atoms, 54 k-points, bands at 2 k-points): 29 s on 16 vCPUs (AMD EPYC).", "Our DFT code, r²SCAN DFPT Γ-point phonons, permittivity and Born charges with their ground state (8 atoms, 128 k-points, 128-point k-mesh for the density and further k-points of its own for the field's response): 39 s on 16 vCPUs (AMD EPYC).", "pydefect, finite-size charge corrections, 18 runs: 2 to 4 s each on 4 vCPUs (Intel Xeon), summing to 42 s.", "Its runs, timed or not, include those on the perfect crystal, and the semilocal search for the defect's structures."]}}